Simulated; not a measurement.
{"formula": "KPaBr5", "space_group": "C2/c", "property": "effective masses", "method": {"name": "r²SCAN+rVV10 without spin–orbit coupling or phonons, as the bare bands' conductivity masses, averaged over each edge's carriers at 300 K", "program": "The DFT code and BoltzTraP2 26.3.1"}, "notes": ["A carrier's mass is the harmonic mean over directions.", "The distance to the next band is the least at one k-point, among the states within 0.1 eV of the edge.", "The moments are held in their order, which a real crystal may have lost at 300 K. Another order, even of nearly the same energy, can halve or double a heavy mass.", "Values are capped at 50 mₑ. A heavier mass is only rough, and the interpolation's noise can make it far too light.", "In reality an actinide's 5f bands are much changed by spin–orbit coupling and by correlation, which are left out, so the figures for any edge that is made of them are only a rough guide.", "Coordinates of k are in the reciprocal axes of the conventional cell.", "The remaining notes are on the crystal's structure and ground state.", "Few compounds of Pa have been made, so a missing competing phase is likelier than usual.", "A partly filled 5f shell has several states in r²SCAN, and a calculation can end in one that is up to 0.1 eV per atom above the lowest, with another gap and another ranking of the magnetic orders.", "r²SCAN puts the filled 5f levels of protactinium too high and the empty ones too low, so the real gap may be much wider than r²SCAN's, as it was by 1.5 to 2 eV in our tests of three dioxides.", "With spin–orbit coupling a gap in r²SCAN+rVV10 is usually too narrow, so it needn't be nearer the real one than the gap without.", "r²SCAN+rVV10 can choose the wrong magnetic order, or give one to a crystal that really has none."], "caution": "Some of these results are doubtful; see the notes after them.", "structure": {"cell": {"a": 12.323, "b": 7.869, "c": 11.523, "beta": 114.29}, "sites": [["K", "4e", 0, 0.4907, 0.25], ["Pa", "4a", 0, 0, 0], ["Br", "4e", 0, 0.057, 0.25], ["Br", "8f", 0.1094, 0.3135, 1.0248], ["Br", "8f", 0.2148, 0.1576, 0.626]], "relaxed_in": "r²SCAN+rVV10", "starting_structure": "a calculated one from the Alexandria database"}, "values": {"electron_mass_mₑ": 20, "electron_masses_by_direction_mₑ": {"along c": 7.0, "normal to the bc plane": "over 50", "along b": "over 50"}, "electron_density_of_states_mass_mₑ": 13, "effective_density_of_conduction_states_at_300_K_per_cm3": 1.2e+21, "conduction_bottom_at": "zone-boundary point k = (1, 0, −0.5)", "distance_to_the_next_conduction_band_of_its_spin_eV": 0.12, "hole_mass_mₑ": "over 50", "hole_masses_by_direction_mₑ": {"along a": "over 50", "along b": "over 50", "normal to the ab plane": "over 50"}, "hole_density_of_states_mass_mₑ": 27, "effective_density_of_valence_states_at_300_K_per_cm3": 3.5e+21, "valence_top_at": "zone-boundary point k = (0.5, 0.5, 0)", "distance_to_the_next_valence_band_of_its_spin_eV": 1.99}, "ground_state": {"method": "r²SCAN+rVV10", "program": "dft", "energy_above_hull_meV_per_atom": 67, "magnetic_order": "antiferromagnetic"}, "notes_on_the_results": {"notes": ["Electrons, whose edge lies at the zone-boundary point k = (1, 0, −0.5): 7.04 mₑ along c, 170 normal to the bc plane and 210 along b, with a harmonic mean of 19.6. Their density-of-states mass, with all bands and valleys, is 13.0 mₑ. At the edge's own wavevector, the next band of its spin lies 0.20 eV higher. Among the states within 0.1 eV of the edge, that vertical distance falls to about 0.12 eV.", "The valence band comes within 0.02 eV of its top at the zone-boundary point k = (1, 0, −0.5) too.", "Holes, whose edge lies at the zone-boundary point k = (0.5, 0.5, 0): 3100 mₑ along a, 6400 along b and 88000 normal to the ab plane, with a harmonic mean of 6100. Their band comes within 0.02 eV of that edge at the zone-boundary point k = (1, 0, −0.5), where the gap counts as direct. Their density-of-states mass, with all bands and valleys, is 26.9 mₑ. At the edge's own wavevector, the next band of its spin lies 2.01 eV lower. Among the states within 0.1 eV of the edge, that vertical distance falls to about 1.99 eV.", "The gap of these bands, 1.09 eV, is well under HSE06's, 3.23, so their edges may be other states than the real ones, or have other shapes.", "The remaining notes are on the crystal's structure and ground state.", "The crystal's relaxation moved far from the starting structure.", "The ground state's moments on protactinium are the spins alone, without the orbital moments that spin–orbit coupling brings. The real moments on protactinium, and their order, may be quite different, or they may vanish."], "on_the_method": {"known_error": "We have no test on magnets or on bands as narrow as its electrons' and holes', whose masses depend strongly on the functional, and whose real carriers often hop as small polarons."}}, "run_times": {"this_property": ["r²SCAN+rVV10 single point with band energies, 4 runs (14 atoms, 75 k-points, spin-polarised): from 64 s (bands at 62 k-points) to 3.1 min (bands at 320 k-points) on 16 vCPUs (Intel Xeon), summing to 7.8 min.", "BoltzTraP2, band interpolation and Boltzmann transport (14 atoms, 8 bands, 280 irreducible k-points): 3 s on 4 vCPUs (AMD EPYC).", "Together these used 2.1 vCPU-hours."]}}